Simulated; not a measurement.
{"formula": "Rb2GeBr2F4", "space_group": "I4/mmm", "property": "relaxed structure and formation energy", "method": {"name": "r²SCAN+rVV10", "program": "dft"}, "notes": ["A learned potential took the relaxation's first steps, and DFT finished it. No distortion of lower symmetry was looked for, except any that an order of spins or orbitals brings, so the crystal may be unstable against one.", "The hull is built from a list of measured and predicted phases of these elements, in the same method. Most of those were relaxed by a learned potential and then loosely by DFT, which in a few left the potential's cell as it was.", "The formation energy is relative to bcc Rb, diamond Ge, solid Br₂ and F₂ molecules.", "Our list of phases has no other structure of this formula, so none was compared.", "The gap of a halide in r²SCAN+rVV10 is typically 25 to 35% too narrow, by our tests."], "structure": {"cell": {"a": 7.005, "c": 8.838}, "sites": [["Rb", "4d", 0, 0.5, 0.25], ["Ge", "2a", 0, 0, 0], ["Br", "4e", 0, 0, 0.2809], ["F", "8i", 0.257, 0, 0]], "relaxed_in": "r²SCAN+rVV10", "before_relaxation": {"source": "a calculated one, made by putting other elements into a structure from the Materials Project or the Crystallography Open Database and relaxing it with the learned potential PET-OMat", "space_group": "I4/mmm", "cell": {"a": 7.25, "c": 9.173}, "sites": [["Rb", "4d", 0, 0.5, 0.25], ["Ge", "2a", 0, 0, 0], ["Br", "4e", 0, 0, 0.2721], ["F", "8i", 0.2544, 0, 0]]}}, "values": {"formation_energy_eV_per_atom": -2.415, "energy_above_hull_meV_per_atom": 41, "cohesive_energy_eV_per_atom": 3.77, "band_gap_eV": 4.41, "gap_is_direct": false, "least_direct_gap_eV": 4.54, "density_g_per_cm3": 3.67, "volume_Å3_per_atom": 24.1, "magnetic_order": "none", "dimensions_of_bonding": 3, "is_polar": false, "nearest_neighbours_Å": {"Ge–F": 1.8, "Ge–Br": 2.48, "Rb–F": 2.79}, "neighbours": {"Rb": "4 F at 2.79 Å and 4 Br at 3.51 Å", "Ge": "4 F at 1.80 Å and 2 Br at 2.48 Å [GeF₄Br₂ octahedron]", "Br": "1 Ge at 2.48 Å and 4 Rb at 3.51 Å", "F": "1 Ge at 1.80 Å and 2 Rb at 2.79 Å"}, "lowest_mixture_of_other_formulas": [{"formula": "Rb2GeF6", "space_group": "P-3m1", "share_of_atoms": 0.667, "formation_energy_eV_per_atom": -3.055, "structure_is_from": "the Materials Project"}, {"formula": "Rb2GeBr6", "space_group": "Fm-3m", "share_of_atoms": 0.333, "formation_energy_eV_per_atom": -1.258, "structure_is_by_analogy": true}], "energy_above_that_mixture_meV_per_atom": 41}, "notes_on_the_results": {"notes": ["No moments survive from a start with parallel spins.", "The band gap is indirect, from the zone-boundary point k = (0, 0, 1) to Γ. The least direct gap lies at Γ. Here k is in the reciprocal axes of the conventional cell."], "on_the_method": {"known_error": "On compounds with a large volume per atom in our tests, it missed measured formation enthalpies by 0.06 eV per atom and volumes by 1.7% on average. Its competing phases and elements may have used any of our builds. Put on one zero, their energies agreed within 0.13 meV per atom in nine of ten, but about one magnetic run in fifty ended in another state."}}, "run_times": {"relaxation_and_ground_state": ["The learned potential PET-MAD, first guess at the structure, which DFT may not use (9 atoms): 11 s on 4 vCPUs (AMD EPYC).", "r²SCAN+rVV10 single point, 2 runs (9 atoms): 9 s (192 k-points) and 10 s (75 k-points, spin-polarised) on 4 vCPUs (Intel Xeon).", "r²SCAN+rVV10 relaxation (9 atoms, 75 k-points, 6 steps): 15 s on 4 vCPUs (Intel Xeon).", "r²SCAN+rVV10 single point with band energies, 3 runs (9 atoms, 75 k-points): from 7 s (bands at 15 k-points) to 17 s (bands at 59 k-points) on 4 vCPUs (Intel Xeon), summing to 32 s.", "Together these used 5.1 vCPU-minutes."]}}